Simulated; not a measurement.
{"formula": "ZnInSbF6", "space_group": "P3", "property": "electric field gradients and quadrupole couplings", "method": {"name": "r²SCAN+rVV10", "program": "dft", "known_error": "In our tests on 74 crystals, 83 quadrupole couplings of various elements lay typically 10% from the measured ones, and within 25% four times in five, though small ones can be far off."}, "notes": ["The gradients are for atoms at rest. Vzz is the tensor's principal value of largest size. A coupling is the size of eQVzz/h, for the isotope's tabulated quadrupole moment Q (Stone, IAEA, INDC(NDS)-0833, 2021). A site's number counts its element's sites in the structure's order.", "Spin–orbit coupling is left out, which can move the gradients at and beside In and Sb. In our tests it moved some heavy elements' by next to nothing, and Bi's in Bi₂Se₃ by over half.", "The remaining notes are on the crystal's structure and ground state.", "The gap of a halide in r²SCAN+rVV10 is typically 25 to 35% too narrow, by our tests.", "With spin–orbit coupling a gap in r²SCAN+rVV10 is usually too narrow, so it needn't be nearer the real one than the gap without."], "structure": {"cell": {"a": 5.741, "c": 5.088}, "sites": [["Zn", "1a", 0, 0, 0], ["In", "1b", "1/3", "2/3", 0.5223], ["Sb", "1c", "2/3", "1/3", 0.0542], ["F", "3d", 0.0691, 0.3302, 0.19], ["F", "3d", 0.3623, 0.2348, 0.794]], "relaxed_in": "r²SCAN+rVV10", "starting_structure": "a calculated one from the Alexandria database"}, "values": {"sites": {"Zn": {"Vzz_1e21_V_per_m2": 3.76, "asymmetry": 0.0, "isotope": "67Zn", "quadrupole_coupling_size_MHz": 11.1, "highest_NQR_line_MHz": 3.33}, "In": {"Vzz_1e21_V_per_m2": -6.71, "asymmetry": 0.0, "isotope": "115In", "quadrupole_coupling_size_MHz": 125, "highest_NQR_line_MHz": 20.9}, "Sb": {"Vzz_1e21_V_per_m2": -25.2, "asymmetry": 0.0, "Vzz_axis": "along c", "isotope": "121Sb", "quadrupole_coupling_size_MHz": 331, "highest_NQR_line_MHz": 99.2}, "F1": {"Vzz_1e21_V_per_m2": -6.24, "asymmetry": 0.68}, "F2": {"Vzz_1e21_V_per_m2": 10.2, "asymmetry": 0.49}}}, "ground_state": {"method": "r²SCAN+rVV10", "program": "dft", "energy_above_hull_meV_per_atom": 199, "magnetic_order": "none"}, "notes_on_the_results": {"notes": ["By Löwdin's projections, Sb's p orbital along the axis of Vzz holds 0.60 electrons, and the two across it 0.44 each on average. These counts move charge from anions to cations, so they compare only between sites with like neighbours, and to about 0.03 electron. In our tests an imbalance of under 0.2 electron followed the gradient poorly."]}, "run_times": {"this_property": ["r²SCAN+rVV10 single point with electric field gradients (9 atoms, 324 k-points): 24 s on 4 vCPUs (AMD EPYC).", "r²SCAN+rVV10 single point (9 atoms, 324 k-points): 27 s on 4 vCPUs (AMD EPYC).", "Together these used 3.4 vCPU-minutes."]}}